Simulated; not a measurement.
{"film": "amorphous InGaZnO₄", "defect": "two H in an oxygen vacancy", "method": "Plane-wave PAW DFT in VASP 6.6.1, with the potentials In_d, Ga_d_GW, Zn, O and H, at 450 eV, in a periodic amorphous cell of about 72 metal atoms, made self-consistent at the one k-point (¼, ¼, ¼). Each run begins with a rough one in PBEsol, which in a charged cell gives a BRMIX warning, as it starts from neutral atoms. Every run is a single point at a structure that r²SCAN relaxed in our DFT code, in a cell that a learned potential had quenched. A defect's structure is a minimum from a search about one site. It needn't be the lowest there, nor its charge the stable one. The cell has one defect for about 100 O, and a uniform background cancels any charge. Its O are matched to the perfect film's by the least movement, which also names any vacant site, and a distance from the defect is from the nearest of that site and its H. r²SCAN and LAK are meta-GGAs, and HSE06 is a screened hybrid. A shift is a core electron's binding energy, as XPS sees it, less its element's mean in the perfect cell. An initial-state shift has no hole, and is that of the depth of r²SCAN's 1s level, for the metals too. A shift with the hole comes from the cost in total energy of taking an electron from one atom's O 1s, In 3d, Ga 2p or Zn 2p shell and out of the cell, while the valence electrons relax, without spin, and the atoms and the other core electrons are held. That cost less the 1s level's depth is set against its mean over eight O, or two atoms of that metal, drawn at random from the perfect cell, and the difference is added to the initial-state shift. A defect's cell is aligned with the perfect one on the levels of the half of the atoms that lie furthest from the defect. The atoms described are any hydroxyl's O, the nearest metal to any H on metal and, where electrons are trapped, the nearby metal or pair of metals whose spheres gain most s electrons in r²SCAN. Beside an H, those must also match the metals that hold the electrons in our DFT code. If that leaves no O or no metal, the most changed one is added, which is that within 4 Å whose 1s level the defect moves most, up or down. In, Ga and Zn count as bonded to O within 2.65, 2.35 and 2.5 Å, and to H within 2.45, 2.2 and 2.25, and H to O within 1.3.", "film's_making": "The film is modelled by 8 cubic, periodic and stoichiometric cells of 168 atoms, with no surface and no hydrogen of their own. A learned potential cooled each from a melt, at 10 K/ps from 1,900 to 700 K, at no pressure. r²SCAN relaxed the cells to zero pressure, though a cube keeps a shear stress of about 1 GPa, and aged them: it put a vacancy (neutral, and +2) or a proton at each O, or a hydride beside each metal atom, relaxed, undid that and relaxed again, and kept any form that was over 0.04 eV lower with no O–O or metal–metal bond. A wider search can still find lower ones. A sputtered or ALD film isn't made so, and its structure may differ.", "known_errors": "An initial-state shift can have the wrong sign beside a defect: in our first 450 or so defects, r²SCAN's hole added 0.4 to 1.0 eV at a hydroxyl, and took 0.3 to 1.0 eV from a metal with trapped electrons, 0.2 ± 0.1 from a hydride's metal and 0.1 ± 0.2 from an O beside a vacancy. Beside a charged defect that was alone, with no free carriers, the shifts would be roughly 0.2 eV higher for each positive charge and lower for each negative one, which can be 100% of them, and that isn't added. The few drawn atoms leave the zero of the shifts with a hole unsure by about 0.04 eV, or 8% of a shift of 0.5 eV. In five defects' cells, a cutoff of 600 eV or four k-points moved r²SCAN's shifts by at most 0.01 eV, or 2% of their mean size. Between gases, such shifts were within about 5% of those of PySCF with all electrons, though each metal had only two or three gases. No larger cell was tried, and no second code has repeated a film.", "lab_check": "Against hydroxyls' measured O 1s shifts in eight crystalline hydroxides and oxyhydroxides, r²SCAN's were 14% (0.16 eV) off on average, mostly too small, which passes our bar of 25%. LAK's and HSE06's were 12% off. In amorphous InGaZnO₄, ZnGa₂O₄ and ZnAl₂O₄, seven separations of O 1s from a metal's line, less the same in that metal's own oxide, were 92% (0.23 eV) off in r²SCAN, which misses that bar, though the sources themselves scatter by 0.1 to 0.3 eV. The shifts of metal–metal bonds in GaSe and InSe had the right sign and were 33% too small, but are too few for a test. No shift at a vacancy or a hydride was checked.", "series": "XPS shifts: pairs of H in oxygen vacancies in amorphous InGaZnO₄", "cell": {"name": "cell 5, site 92", "atoms_with_no_defect": "In24 Ga24 Zn24 O96", "side_Å": 12.84, "film's_density_g/cm³": 5.84}, "charge": "0", "hydrogen_is": "two H on metals", "metals_about_the_vacant_site_in_the_perfect_film": "In3Ga", "atoms_within_4_Å_of_the_defect_or_described_below,_by_their_numbers_in_this_cell,_xyz_in_Å": "the vacant site: -2.01 0.87 -0.45; H 167: 0.00 0.00 0.00; H 168: -2.13 0.73 -0.31; Ga 32: -0.92 0.00 -1.39; Zn 65: 0.59 0.10 1.58; In 4: -3.62 -0.40 0.55; In 12: -1.85 2.29 1.02; O 76: -2.12 0.74 -2.75; O 77: -1.10 -1.86 -1.22; O 117: 0.46 1.00 -2.25; Zn 53: -0.36 -2.41 0.70; In 23: -3.73 1.87 -2.06; O 105: -3.19 3.20 -0.42; O 139: 2.22 1.02 1.08; O 122: 1.32 -1.68 1.63; O 165: -3.63 1.46 1.87; O 152: -4.85 1.09 -0.47; O 135: -1.94 -1.29 1.62; O 142: -0.77 1.09 2.53; O 154: 0.12 2.88 0.13; Zn 62: 1.88 -0.26 -2.56; O 85: -4.19 -1.54 -1.23; O 83: 2.67 -1.50 -1.26; Ga 47: 0.46 2.82 -1.76; In 9: 3.23 -0.71 0.57; Ga 39: 1.84 2.78 0.96; Zn 58: -4.94 2.65 0.92; O 146: -1.00 3.79 -2.36; Ga 31: -1.63 -0.49 3.26; O 124: 0.95 -3.71 -0.66; Zn 66: -2.73 -3.00 -1.33; Zn 60: 0.06 -3.11 -2.38", "atoms": [{"line": "O 1s of atom 146", "is": "the most changed O within 4 Å", "neighbours_(and_how_many_O_each_metal_has)": "Ga at 1.85 Å (4 O), In at 2.12 Å (5 O), In at 2.15 Å (5 O)", "from_the_defect_Å": 3.63, "in_the_perfect_film": "Ga at 1.90 Å (4 O), In at 2.18 Å (5 O), In at 2.23 Å (6 O), In at 2.56 Å (6 O)", "moved_from_there_Å": 0.33, "initial-state_shift_in_r²SCAN_eV": -0.06, "of_which_the_change_from_the_perfect_film_eV": -0.51, "shift_with_the_hole_eV": {"r²SCAN": -0.13, "LAK": -0.1, "HSE06": -0.12}}, {"line": "Ga 2p of atom 32", "is": "the nearest metal to an H on metal", "neighbours": "O at 1.88, 1.91 and 1.96 Å; H at 1.67 and 1.77 Å; nearest metal Zn at 3.04 Å", "from_the_defect_Å": 1.67, "in_the_perfect_film": "O at 1.83, 1.83, 1.85 and 1.89 Å; nearest metal Zn at 3.04 Å", "moved_from_there_Å": 0.32, "initial-state_shift_in_r²SCAN_eV": 0.62, "of_which_the_change_from_the_perfect_film_eV": 0.3, "shift_with_the_hole_eV": {"r²SCAN": 0.27, "LAK": 0.28, "HSE06": 0.32}}], "other_atoms_within_4_Å": {"columns": "the atom (and its neighbours), its distance from the defect in Å, its initial-state shift in r²SCAN, and the change in that from the perfect film, in eV", "rows": ["Zn 65 (3 O and 1 H, was 4 O) 1.69 0.58 -0.16", "In 4 (5 O and 1 H, was 6 O) 2.06 0.18 0.41", "In 12 (5 O and 1 H, was 6 O) 2.06 0.37 0.49", "O 76 (InGa2) 2.30 0.58 0.15", "O 77 (GaZn3) 2.48 0.22 -0.23", "O 117 (Ga2Zn) 2.51 0.29 -0.22", "Zn 53 (5 O) 2.54 0.27 0.01", "In 23 (5 O, was 6 O) 2.56 0.66 0.24", "O 105 (In3Zn) 2.62 0.41 0.28", "O 139 (InGaZn) 2.67 -0.12 -0.16", "O 122 (In2Zn2) 2.69 -0.19 -0.11", "O 165 (In2Zn2) 2.74 -0.41 0.15", "O 152 (In3Zn) 2.75 -0.21 0.30", "O 135 (InGaZn) 2.80 -0.22 0.12", "O 142 (In2GaZn) 2.86 0.86 0.18", "O 154 (InGa2) 2.88 0.31 0.06", "Zn 62 (4 O) 3.18 0.01 0.11", "O 85 (InGaZn2) 3.20 0.19 0.16", "O 83 (In2GaZn) 3.31 -0.33 0.11", "Ga 47 (4 O) 3.36 -0.14 -0.22", "In 9 (6 O) 3.36 -0.09 -0.09", "Ga 39 (4 O) 3.47 0.17 0.12", "Zn 58 (5 O) 3.62 0.19 0.26", "Ga 31 (4 O) 3.68 -0.22 -0.13", "O 124 (Ga2Zn2) 3.88 -0.05 0.10", "Zn 66 (5 O) 3.91 -0.04 -0.11", "Zn 60 (6 O) 3.92 -0.18 0.02"]}, "initial-state_shifts_in_r²SCAN_of_the_cell's_95_O": {"mean_change_from_the_perfect_film_of_the_15_within_4_Å_eV": 0.02, "greatest_eV": {"here": 0.86, "at_the_same_sites_in_the_perfect_film": 0.68}, "number_over_+0.8_eV": {"here": 1, "at_the_same_sites_in_the_perfect_film": 0}}, "mean_seconds_for_one_hole_on_16_vCPUs,_with_the_last_two_starting_from_r²SCAN's_orbitals": {"the start in PBEsol": 236, "r²SCAN": 366, "LAK": 454, "HSE06": 2632}, "run_times": ["r²SCAN ground state, with core levels and field gradients, in VASP, 2 runs (168 to 169 atoms): 502 to 999 s each on 16 vCPUs (AMD EPYC, Intel Xeon).", "single points with a core hole in r²SCAN, then LAK, then HSE06, in VASP, 2 runs (169 atoms): 3,566 to 3,811 s each on 16 vCPUs (AMD EPYC, Intel Xeon).", "LAK ground state, with core levels and field gradients, in VASP (169 atoms): 1,095 s on 16 vCPUs (AMD EPYC).", "HSE06 ground state, with core levels and field gradients, in VASP (169 atoms): 3,660 s on 16 vCPUs (Intel Xeon)."]}